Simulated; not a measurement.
{"formula": "Sc3CO2", "space_group": "Immm", "property": "electric field gradients and quadrupole couplings", "method": {"name": "r²SCAN", "program": "dft", "known_error": "In our tests on 74 crystals, 83 quadrupole couplings of various elements lay typically 10% from the measured ones, and within 25% four times in five, though small ones can be far off."}, "notes": ["The gradients are for atoms at rest. Vzz is the tensor's principal value of largest size. A coupling is the size of eQVzz/h, for the isotope's tabulated quadrupole moment Q (Stone, IAEA, INDC(NDS)-0833, 2021). A site's number counts its element's sites in the structure's order."], "caution": "Some of these results are doubtful; see the notes after them.", "structure": {"cell": {"a": 3.204, "b": 4.502, "c": 9.614}, "sites": [["Sc", "2a", 0, 0, 0], ["Sc", "4i", 0, 0, 0.3391], ["C", "2d", 0.5, 0, 0.5], ["O", "4j", 0.5, 0, 0.1668]], "relaxed_in": "r²SCAN", "starting_structure": "a calculated one from the Alexandria database"}, "values": {"sites": {"Sc1": {"Vzz_1e21_V_per_m2": -8.62, "asymmetry": 0.02, "Vzz_axis": "along b (towards a neighbouring C)", "isotope": "45Sc", "quadrupole_coupling_size_MHz": 45.8, "highest_NQR_line_MHz": 9.82}, "Sc2": {"Vzz_1e21_V_per_m2": 3.57, "asymmetry": 0.35, "Vzz_axis": "along b (towards a neighbouring O)", "isotope": "45Sc", "quadrupole_coupling_size_MHz": 19.0, "highest_NQR_line_MHz": 4.01}, "C": {"Vzz_1e21_V_per_m2": 0.43, "asymmetry": 0.83}, "O": {"Vzz_1e21_V_per_m2": 0.54, "asymmetry": 0.72, "isotope": "17O", "quadrupole_coupling_size_MHz": 0.336, "highest_NQR_line_MHz": 0.093}}}, "ground_state": {"method": "r²SCAN", "program": "dft", "energy_above_hull_meV_per_atom": 0, "magnetic_order": "none"}, "notes_on_the_results": {"notes": ["At C and O, a coarser mesh of k-points may change the gradient by up to a quarter, or by 0.04 × 10²¹ V/m² where it is small.", "Where the asymmetry is near 1, Vzz's sign and axis say little."]}, "run_times": {"this_property": ["r²SCAN single point with electric field gradients (6 atoms, 6,000 k-points): 14 s on 16 vCPUs (AMD EPYC).", "r²SCAN single point with electric field gradients (6 atoms, 2,880 k-points): 19 s on 4 vCPUs (AMD EPYC).", "Together these used 5.0 vCPU-minutes."]}}